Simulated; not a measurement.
{"material": "Rh(111) on Sr-ended SrSnO₃(010) (orthorhombic perovskite structure)", "family": "metal films on oxides and halides", "design": {"metal": "Rh(111)", "substrate": "SrSnO3(010):Sr"}, "interface": "Rh(111) on Sr-ended SrSnO₃(010) (orthorhombic perovskite structure)", "metal_structure": "fcc", "model": "A clean film on a clean face, at 0 K. It is strained to a common cell with at least six of its atoms to a layer, and never to a smaller one or a multiple of that, even where the two lattices match, so it usually meets the face at many different sites. The work of adhesion is the work to part them, or twice the metal's surface energy if that is less. The contact angle follows from it by the Young–Dupré equation.", "method": "r²SCAN+rVV10 with PAW at 450 eV, in the DFT code. The learned potential PET-MAD searched for the face's reconstruction and the film's placing, and DFT relaxed the lowest that it found, with the ceramic's lower half held and the film's outer layers rigid. There is no dipole correction. Each material's crystal and surface energy, and an insulator's band edges, were calculated once beforehand, and aren't among this design's timed runs.", "check_against_measurements": {"summary": "The work of adhesion was compared with published wetting, mostly read at second hand (Harding 1970, Ogino 1973, Li 1992, Gladkikh 2015, and others). Nearly all is of liquid drops, whose works were divided by 0.78, the median ratio of the liquids' measured tensions to the calculated surface energies. On 46 pairs, changes were 0.73 J/m² off, against 0.84 for predicting none, but changes of substrate alone were no better than predicting none, and Fe, Co and Ni on silica came out about 1 J/m² too low. So the least change is supported only for a change of metal. A single contact angle, fitted to all pairs, does better, at 0.60. Pairs that reacted in the laboratory were left out, though some are allowed here, such as Ti on MgO. The angle was not scored, and the height and the barrier are unchecked. Three pairs that were found later, on Y₂O₃ and BaTiO₃, were missed by 0.4 to 0.6 J/m², and leave those figures nearly as they are. Only 16 of the listed crystals were compared, so the rest are unchecked, as are films of Sb, Bi and compounds.", "properties": {"work of adhesion": {"bar": "missed, with an error in a change of 0.73 J/m² where at most 0.45 was allowed, and 73% of signs right where 80% were needed", "least_change_taken_as_resolved": "0.8 J/m²"}}, "failed": {"a work of adhesion's change between two substrates": "an error in a change of 0.68 J/m², against a bar of 0.45 and 0.60 for predicting no change"}}, "warnings": ["This face's ending names its highest atoms, or an ionic crystal's highest cation, which needn't make up its whole outer plane.", "A barrier below about 1 eV may be no barrier at all, since r²SCAN's Fermi level stops near its own conduction edge, which lies up to 0.8 eV below HSE06's."], "work_of_adhesion_J_per_m2": 1.03, "work_to_part_J_per_m2": 1.03, "work_to_part_before_sides_relax_J_per_m2": 1.31, "work_to_part_by_PET_MAD_J_per_m2": 0.75, "given_back_as_sides_relax_J_per_m2": {"film": 0.19, "ceramic": 0.08}, "contact_angle_degrees": 128, "metal_surface_energy_J_per_m2": 2.67, "ceramic_surface_energy_mean_of_both_faces_J_per_m2": 1.5, "first_layer_above_highest_ceramic_atom_angstrom": 2.35, "first_layer_to_nearest_ceramic_atom": {"Rh–Sr": {"least_angstrom": 2.81, "mean_angstrom": 3.13, "film_atoms": 15, "film_atoms_near_the_least": 9, "near_means_within_angstrom": 0.35}, "Rh–O": {"least_angstrom": 2.28, "mean_angstrom": 2.92, "film_atoms": 15, "film_atoms_near_the_least": 6, "near_means_within_angstrom": 0.35}, "Rh–Sn": {"least_angstrom": 4.28, "mean_angstrom": 4.75, "film_atoms": 15, "film_atoms_near_the_least": 6, "near_means_within_angstrom": 0.35}}, "in_the_top_angstrom_of_a_cell_of_the_bare_face": "2 O and 2 Sr", "area_angstrom2": 97.8, "film_principal_strains": [0.044, 0.0045], "angle_as_laid_between_film_shortest_in_plane_bond_and_face_shortest_repeat_degrees": 15.9, "k_mesh": [3, 2, 1], "electron_barrier_with_HSE06_edges_eV": 0.69, "ceramic_HSE06_gap_on_its_mesh_eV": 3.64, "barrier_range_over_the_middle_atoms_eV": 0.44, "barrier_definition": "The bulk's HSE06 conduction edge, lined up on the electrostatic potential at the slab's middle atoms, less the slab's r²SCAN+rVV10 Fermi level. The range is the span of those atoms' line-ups. That span is between single sites of a thin, relaxed slab, and isn't the mean's error. In 173 test designs the innermost atoms alone moved the mean by at most about 0.25 eV.", "bulk_HSE06_and_r2SCAN_edges_seconds_on_16_CPUs": 79, "crystals": ["SrSnO₃ is indexed in Pnma, with a = 5.713 Å, b = 8.066 Å, c = 5.703 Å, as DFT relaxed it. It started from the Crystallography Open Database's entry 9014162, which PET-MAD relaxed first."], "structure_relaxed_by_PET_MAD": {"cell_angstrom": [[5.703, 5.713, 0.0], [-11.406, 5.713, 0.0], [0.0, 0.0, 34.286]], "elements": ["Sr", "Sr", "Sr", "Sr", "Sr", "Sr", "O", "O", "O", "O", "O", "O", "O", "O", "O", "O", "O", "O", "Sn", "Sn", "Sn", "Sn", "Sn", "Sn", "O", "O", "O", "O", "O", "O", "Sr", "Sr", "Sr", "Sr", "Sr", "Sr", "O", "O", "O", "O", "O", "O", "O", "O", "O", "O", "O", "O", "Sn", "Sn", "Sn", "Sn", "Sn", "Sn", "O", "O", "O", "O", "O", "O", "Sr", "Sr", "Sr", "Sr", "Sr", "Sr", "O", "O", "O", "O", "O", "O", "O", "O", "O", "O", "O", "O", "Sn", "Sn", "Sn", "Sn", "Sn", "Sn", "O", "O", "O", "O", "O", "O", "Sr", "Sr", "Sr", "Sr", "Sr", "Sr", "O", "O", "O", "O", "O", "O", "O", "O", "O", "O", "O", "O", "Sn", "Sn", "Sn", "Sn", "Sn", "Sn", "O", "O", "O", "O", "O", "O", "Rh", "Rh", "Rh", "Rh", "Rh", "Rh", "Rh", "Rh", "Rh", "Rh", "Rh", "Rh", "Rh", "Rh", "Rh", "Rh", "Rh", "Rh", "Rh", "Rh", "Rh", "Rh", "Rh", "Rh", "Rh", "Rh", "Rh", "Rh", "Rh", "Rh", "Rh", "Rh", "Rh", "Rh", "Rh", "Rh", "Rh", "Rh", "Rh", "Rh", "Rh", "Rh", "Rh", "Rh", "Rh", "Rh", "Rh", "Rh", "Rh", "Rh", "Rh", "Rh", "Rh", "Rh", "Rh", "Rh", "Rh", "Rh", "Rh", "Rh"], "positions_angstrom": [[-2.864, 5.65, 19.644], [-8.44, 5.614, 19.66], [2.927, 5.606, 19.714], [0.032, 8.502, 19.646], [-5.783, 8.436, 19.681], [-0.136, 2.83, 19.684], [-2.687, 3.087, 19.945], [-2.435, 8.624, 19.962], [-8.341, 8.515, 20.013], [5.486, 5.907, 20.013], [-0.392, 5.763, 19.966], [-5.896, 5.63, 19.907], [1.579, 6.99, 18.163], [-4.152, 7.044, 18.093], [-9.815, 6.985, 18.039], [-4.438, 4.135, 17.929], [-4.403, 9.862, 18.197], [1.282, 4.165, 18.157], [-2.871, 2.866, 17.858], [-2.842, 8.584, 17.876], [-8.588, 8.569, 17.907], [-5.695, 5.713, 17.842], [-5.669, 11.432, 17.917], [-0.001, 5.727, 17.882], [-1.568, 4.433, 17.593], [-7.303, 4.462, 17.574], [4.145, 4.426, 17.793], [-1.28, 1.577, 17.709], [-1.264, 7.309, 17.594], [-6.984, 7.304, 17.693], [2.891, 5.826, 15.832], [-2.836, 5.872, 15.796], [-8.557, 5.86, 15.793], [-0.021, 3.002, 15.812], [-5.712, 3.006, 15.783], [-5.731, 8.682, 15.821], [-3.182, 2.708, 15.839], [-3.222, 8.517, 15.847], [2.533, 2.856, 15.868], [-5.366, 5.732, 15.825], [-11.104, 5.602, 15.877], [0.378, 5.644, 15.856], [-1.219, 1.614, 14.102], [-1.246, 7.316, 14.111], [-6.949, 7.334, 14.096], [-1.614, 4.462, 14.12], [-7.314, 4.468, 14.104], [4.077, 4.478, 14.092], [-5.712, 5.718, 13.794], [-0.009, -0.01, 13.808], [-0.003, 5.708, 13.809], [-2.841, 2.841, 13.803], [-2.849, 8.569, 13.804], [2.855, 2.86, 13.804], [-4.474, 4.084, 13.586], [-4.478, 9.8, 13.561], [1.217, 4.073, 13.561], [1.622, 6.938, 13.545], [-4.081, 6.947, 13.542], [-9.775, 6.932, 13.603], [-2.883, 5.56, 11.784], [-8.586, 5.56, 11.784], [2.82, 5.56, 11.784], [0.031, 8.416, 11.784], [-5.672, 8.416, 11.784], [0.031, 2.703, 11.784], [-2.467, 2.931, 11.784], [-2.467, 8.644, 11.784], [-8.171, 8.644, 11.784], [5.319, 5.788, 11.784], [-0.384, 5.788, 11.784], [-6.088, 5.788, 11.784], [1.616, 6.95, 10.038], [-4.088, 6.95, 10.038], [-9.791, 6.95, 10.038], [-4.469, 4.093, 10.038], [-4.469, 9.806, 10.038], [1.234, 4.093, 10.038], [-2.848, 2.852, 9.778], [-2.848, 8.566, 9.778], [-8.551, 8.566, 9.778], [-5.708, 5.71, 9.778], [5.698, 5.71, 9.778], [-0.005, 5.71, 9.778], [-1.613, 4.468, 9.465], [-7.317, 4.468, 9.465], [4.09, 4.468, 9.465], [-1.24, 1.611, 9.466], [-1.24, 7.324, 9.466], [-6.943, 7.324, 9.466], [2.893, 5.846, 7.699], [-2.81, 5.846, 7.699], [-8.513, 5.846, 7.699], [-0.042, 2.99, 7.7], [-5.745, 2.99, 7.7], [-5.745, 8.704, 7.7], [-3.213, 2.801, 7.757], [-3.213, 8.514, 7.757], [2.49, 2.801, 7.757], [-5.343, 5.659, 7.757], [-11.046, 5.659, 7.757], [0.36, 5.659, 7.757], [-1.3, 1.556, 5.961], [-1.3, 7.27, 5.961], [-7.003, 7.27, 5.961], [-1.552, 4.413, 5.962], [-7.255, 4.413, 5.962], [4.151, 4.413, 5.962], [-5.652, 5.733, 5.772], [-11.356, 5.733, 5.772], [0.051, 5.733, 5.772], [-2.902, 2.876, 5.772], [-2.902, 8.59, 5.772], [2.801, 2.876, 5.772], [-4.503, 4.08, 5.502], [-4.503, 9.793, 5.502], [1.2, 4.08, 5.502], [1.652, 6.936, 5.5], [-4.052, 6.936, 5.5], [-9.755, 6.936, 5.5], [-9.823, 10.706, 22.413], [-7.891, 12.652, 22.427], [-10.502, 13.346, 22.401], [-13.374, 14.212, 22.137], [-15.91, 14.956, 22.4], [-7.15, 9.971, 22.416], [-6.021, 14.575, 22.475], [-8.64, 15.196, 22.183], [-11.352, 16.158, 22.233], [-14.037, 16.854, 22.473], [-5.314, 11.845, 22.102], [-12.359, 11.493, 22.152], [-15.205, 12.323, 22.401], [-12.108, 18.71, 22.428], [-3.3, 13.83, 22.119], [-8.707, 9.596, 24.471], [-6.776, 11.525, 24.468], [-9.435, 12.261, 24.516], [-12.166, 13.054, 24.381], [-14.756, 13.813, 24.48], [-17.424, 14.542, 24.497], [-4.821, 13.362, 24.379], [-7.573, 14.201, 24.515], [-10.225, 14.994, 24.386], [-12.834, 15.651, 24.429], [-15.579, 16.496, 24.491], [-11.38, 10.413, 24.507], [-8.267, 16.81, 24.352], [-10.974, 17.598, 24.501], [-13.663, 18.398, 24.499], [-7.57, 8.484, 26.599], [-5.668, 10.388, 26.599], [-8.33, 11.15, 26.599], [-10.992, 11.912, 26.599], [-13.653, 12.674, 26.599], [-16.314, 13.435, 26.599], [-3.767, 12.293, 26.599], [-6.429, 13.054, 26.599], [-9.09, 13.816, 26.599], [-11.752, 14.578, 26.599], [-14.413, 15.34, 26.599], [-4.528, 14.959, 26.599], [-7.189, 15.721, 26.599], [-9.851, 16.482, 26.599], [-12.512, 17.244, 26.599], [-9.851, 10.769, 28.786], [-7.95, 12.674, 28.786], [-10.611, 13.435, 28.786], [-13.273, 14.197, 28.786], [-15.934, 14.959, 28.786], [-7.189, 10.008, 28.786], [-6.049, 14.578, 28.786], [-8.71, 15.34, 28.786], [-11.372, 16.102, 28.786], [-14.033, 16.863, 28.786], [-5.288, 11.912, 28.786], [-12.512, 11.531, 28.786], [-15.174, 12.293, 28.786], [-12.132, 18.768, 28.786], [-3.387, 13.816, 28.786]]}, "structure_relaxed_by_DFT": {"cell_angstrom": [[5.703, 5.713, 0.0], [-11.406, 5.713, 0.0], [0.0, 0.0, 34.286]], "elements": ["Sr", "Sr", "Sr", "Sr", "Sr", "Sr", "O", "O", "O", "O", "O", "O", "O", "O", "O", "O", "O", "O", "Sn", "Sn", "Sn", "Sn", "Sn", "Sn", "O", "O", "O", "O", "O", "O", "Sr", "Sr", "Sr", "Sr", "Sr", "Sr", "O", "O", "O", "O", "O", "O", "O", "O", "O", "O", "O", "O", "Sn", "Sn", "Sn", "Sn", "Sn", "Sn", "O", "O", "O", "O", "O", "O", "Sr", "Sr", "Sr", "Sr", "Sr", "Sr", "O", "O", "O", "O", "O", "O", "O", "O", "O", "O", "O", "O", "Sn", "Sn", "Sn", "Sn", "Sn", "Sn", "O", "O", "O", "O", "O", "O", "Sr", "Sr", "Sr", "Sr", "Sr", "Sr", "O", "O", "O", "O", "O", "O", "O", "O", "O", "O", "O", "O", "Sn", "Sn", "Sn", "Sn", "Sn", "Sn", "O", "O", "O", "O", "O", "O", "Rh", "Rh", "Rh", "Rh", "Rh", "Rh", "Rh", "Rh", "Rh", "Rh", "Rh", "Rh", "Rh", "Rh", "Rh", "Rh", "Rh", "Rh", "Rh", "Rh", "Rh", "Rh", "Rh", "Rh", "Rh", "Rh", "Rh", "Rh", "Rh", "Rh", "Rh", "Rh", "Rh", "Rh", "Rh", "Rh", "Rh", "Rh", "Rh", "Rh", "Rh", "Rh", "Rh", "Rh", "Rh", "Rh", "Rh", "Rh", "Rh", "Rh", "Rh", "Rh", "Rh", "Rh", "Rh", "Rh", "Rh", "Rh", "Rh", "Rh"], "positions_angstrom": [[-2.864, 5.628, 19.65], [-8.47, 5.61, 19.644], [2.913, 5.605, 19.685], [0.013, 8.474, 19.651], [-5.768, 8.44, 19.671], [-0.102, 2.786, 19.663], [-2.64, 3.052, 19.887], [-2.453, 8.611, 19.89], [-8.345, 8.513, 19.95], [5.48, 5.866, 19.951], [-0.404, 5.771, 19.897], [-5.92, 5.605, 19.884], [1.573, 6.979, 18.11], [-4.153, 7.019, 18.064], [-9.824, 6.976, 17.992], [-4.445, 4.119, 17.919], [-4.419, 9.84, 18.123], [1.274, 4.15, 18.101], [-2.868, 2.86, 17.842], [-2.84, 8.568, 17.86], [-8.583, 8.559, 17.887], [-5.702, 5.697, 17.837], [-5.682, 11.422, 17.892], [-0.015, 5.718, 17.86], [-1.564, 4.414, 17.528], [-7.301, 4.446, 17.523], [4.14, 4.413, 17.727], [-1.294, 1.556, 17.643], [-1.279, 7.287, 17.523], [-6.99, 7.284, 17.654], [2.886, 5.826, 15.83], [-2.842, 5.861, 15.793], [-8.558, 5.852, 15.792], [-0.017, 2.996, 15.81], [-5.717, 3.004, 15.782], [-5.73, 8.68, 15.826], [-3.198, 2.718, 15.815], [-3.231, 8.509, 15.823], [2.531, 2.842, 15.843], [-5.364, 5.716, 15.809], [-11.098, 5.604, 15.846], [0.383, 5.638, 15.827], [-1.22, 1.617, 14.08], [-1.244, 7.32, 14.085], [-6.944, 7.336, 14.076], [-1.617, 4.466, 14.092], [-7.319, 4.472, 14.08], [4.075, 4.48, 14.07], [-5.712, 5.718, 13.794], [-0.009, -0.009, 13.806], [-0.002, 5.708, 13.806], [-2.844, 2.843, 13.801], [-2.852, 8.568, 13.803], [2.854, 2.86, 13.803], [-4.469, 4.091, 13.556], [-4.472, 9.807, 13.534], [1.224, 4.08, 13.536], [1.615, 6.945, 13.519], [-4.088, 6.951, 13.518], [-9.782, 6.939, 13.573], [-2.883, 5.56, 11.784], [-8.586, 5.56, 11.784], [2.82, 5.56, 11.784], [0.031, 8.416, 11.784], [-5.672, 8.416, 11.784], [0.031, 2.703, 11.784], [-2.467, 2.931, 11.784], [-2.467, 8.644, 11.784], [-8.171, 8.644, 11.784], [5.319, 5.788, 11.784], [-0.384, 5.788, 11.784], [-6.088, 5.788, 11.784], [1.616, 6.95, 10.038], [-4.088, 6.95, 10.038], [-9.791, 6.95, 10.038], [-4.469, 4.093, 10.038], [-4.469, 9.806, 10.038], [1.234, 4.093, 10.038], [-2.848, 2.852, 9.778], [-2.848, 8.566, 9.778], [-8.551, 8.566, 9.778], [-5.708, 5.71, 9.778], [5.698, 5.71, 9.778], [-0.005, 5.71, 9.778], [-1.613, 4.468, 9.465], [-7.317, 4.468, 9.465], [4.09, 4.468, 9.465], [-1.24, 1.611, 9.466], [-1.24, 7.324, 9.466], [-6.943, 7.324, 9.466], [2.893, 5.846, 7.699], [-2.81, 5.846, 7.699], [-8.513, 5.846, 7.699], [-0.042, 2.99, 7.7], [-5.745, 2.99, 7.7], [-5.745, 8.704, 7.7], [-3.213, 2.801, 7.757], [-3.213, 8.514, 7.757], [2.49, 2.801, 7.757], [-5.343, 5.659, 7.757], [-11.046, 5.659, 7.757], [0.36, 5.659, 7.757], [-1.3, 1.556, 5.961], [-1.3, 7.27, 5.961], [-7.003, 7.27, 5.961], [-1.552, 4.413, 5.962], [-7.255, 4.413, 5.962], [4.151, 4.413, 5.962], [-5.652, 5.733, 5.772], [-11.356, 5.733, 5.772], [0.051, 5.733, 5.772], [-2.902, 2.876, 5.772], [-2.902, 8.59, 5.772], [2.801, 2.876, 5.772], [-4.503, 4.08, 5.502], [-4.503, 9.793, 5.502], [1.2, 4.08, 5.502], [1.652, 6.936, 5.5], [-4.052, 6.936, 5.5], [-9.755, 6.936, 5.5], [-9.824, 10.726, 22.386], [-7.896, 12.672, 22.388], [-10.514, 13.362, 22.391], [-13.356, 14.215, 22.167], [-15.901, 14.955, 22.375], [-7.154, 9.984, 22.382], [-6.017, 14.581, 22.442], [-8.652, 15.204, 22.191], [-11.366, 16.176, 22.203], [-14.008, 16.836, 22.44], [-5.307, 11.852, 22.13], [-12.356, 11.503, 22.165], [-15.196, 12.324, 22.383], [-12.109, 18.713, 22.392], [-3.299, 13.831, 22.14], [-8.694, 9.601, 24.457], [-6.779, 11.523, 24.458], [-9.429, 12.266, 24.505], [-12.152, 13.058, 24.389], [-14.759, 13.807, 24.477], [-17.425, 14.55, 24.489], [-4.84, 13.381, 24.383], [-7.562, 14.206, 24.499], [-10.217, 14.987, 24.394], [-12.837, 15.67, 24.43], [-15.572, 16.5, 24.467], [-11.374, 10.411, 24.492], [-8.274, 16.822, 24.374], [-10.962, 17.6, 24.492], [-13.656, 18.4, 24.477], [-7.565, 8.489, 26.564], [-5.664, 10.394, 26.564], [-8.325, 11.156, 26.564], [-10.986, 11.917, 26.564], [-13.648, 12.679, 26.564], [-16.31, 13.441, 26.564], [-3.762, 12.298, 26.564], [-6.424, 13.06, 26.564], [-9.085, 13.822, 26.564], [-11.747, 14.583, 26.564], [-14.408, 15.345, 26.564], [-4.523, 14.964, 26.564], [-7.184, 15.726, 26.564], [-9.846, 16.488, 26.564], [-12.507, 17.25, 26.564], [-9.846, 10.775, 28.752], [-7.945, 12.679, 28.752], [-10.606, 13.441, 28.752], [-13.268, 14.203, 28.752], [-15.929, 14.964, 28.752], [-7.184, 10.013, 28.752], [-6.044, 14.583, 28.752], [-8.705, 15.345, 28.752], [-11.367, 16.107, 28.752], [-14.028, 16.869, 28.752], [-5.283, 11.917, 28.752], [-12.507, 11.536, 28.752], [-15.169, 12.298, 28.752], [-12.127, 18.773, 28.752], [-3.382, 13.822, 28.752]]}, "run_times": ["search of a film's placings with PET-MAD (180 atoms): 173 s on 16 vCPUs (AMD EPYC).", "r²SCAN+rVV10 relaxation of a slab, 5 runs (60 to 180 atoms): 56 to 630 s each on 16 vCPUs (AMD EPYC).", "r²SCAN+rVV10 levels of a slab (180 atoms): 227 s on 16 vCPUs (AMD EPYC)."]}